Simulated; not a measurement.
{"guest": "Sb", "face": "PtSi(011)", "about": "Sb in place of Pt, from the face inwards. That bears on whether it gathers at the face of a growing film of PtSi, or is buried in it. The face was cut from the crystal with a = 5.66, b = 3.63, c = 5.97 Å, with Si outermost.", "method": "Plane-wave PAW DFT in VASP 6.6.1, with its usual datasets at 450 eV. rev-vdW-DF2 made the structures, from the proposals of the learned potential PET-MAD. RPBE, BEEF-vdW and r²SCAN+rVV10 are single points on those, with all lengths scaled to each one's own lattice. The face is an ideal one, in a small cell with no other defect, and energies are electronic unless they say otherwise. The slab is Pt32Si32, 11.3 Å thick with its lowest 20 atoms held, in a cell of 0.79 nm² by 24.9 Å. Its k-mesh is 3×3 for structures and 4×4 shifted for energies, which are extrapolated from a Gaussian smearing of 0.2 eV, and have a dipole correction. The slab's runs have no spin, and each state was tested for a magnet from one start in rev-vdW-DF2. As the clean slab relaxed, an atom moved by 0.34 Å from the ideal cut. Against rev-vdW-DF2's, lengths are +0.7% in RPBE, +0.5% in BEEF-vdW, -0.5% in r²SCAN+rVV10. The guest is counted from SbH3 less 3/2 H2, in the gas, and the atom that it replaces from solid Pt, which needn't be in equilibrium with this compound.", "search": "One Pt atom was replaced in each of 2 of its planes. At each site, PET-MAD relaxed 32 starts up to 1.5 Å off the site, and DFT the lowest one or two that stayed within 2.4 Å of it and left the other atoms on theirs. Any structure in which whole planes of the film had slid was set aside, even if lower, since these values are for the unfaulted film. The guest may be lower between the atoms, on top of the face, or where a neighbour has filled the site, none of which is sought here, and nor is any barrier.", "known_errors": ["Our check against measurements, mostly quoted ones, had only lone atoms in pure metals, with no halogen and only two on a lattice site. It added the interstitials' zero-point energies. For the deepest H's energy against the enthalpy of solution in the bulk, in 14 cases (H), rev-vdW-DF2 was off by a mean 0.11 eV (24% of their mean size), and by 21% in the changes between them, which met our mark. The first figure is 42% in RPBE, 52% in BEEF-vdW and 23% in r²SCAN+rVV10. For the face's state against the deepest, beside the enthalpy of segregation, in 15 cases (C, S, Si and H), rev-vdW-DF2 was off by a mean 0.29 eV (23% of their mean size), and by 56% in the changes between them, which missed our mark. The first figure is 25% in RPBE, 25% in BEEF-vdW and 30% in r²SCAN+rVV10. Those on a lattice site were off by 0.70 eV (50%) and 0.75 eV (79%), against measurements that we had marked beforehand as weak.", "In random samples, the differences between a case's states and tops moved by a mean 0.01 eV (1% of their mean size) and at most 0.10 eV, in 174 cases, with two more k-points each way in rev-vdW-DF2. Lone atoms' formation energies then moved by a mean 0.01 eV (1% of their mean size) and at most 0.14 eV, in 171 cases. The Bader charges' grid wasn't tested.", "Our DFT code, a second code with its own datasets, differed on the energies between states and tops by a mean 0.02 eV (1% of their mean size) and at most 0.14 eV, in 122 cases, and in r²SCAN+rVV10 by a mean 0.02 eV (1% of their mean size) and at most 0.15 eV, in 122 cases. It didn't repeat the formation energies.", "On lattice sites, a larger slab moved those differences in rev-vdW-DF2 by a mean 0.11 eV (13% of their mean size) and at most 0.53 eV, in 18 cases, and the formation energies by a mean 0.09 eV (5% of their mean size) and at most 0.59 eV, in 20 cases.", "Between the atoms, a larger slab moved those differences in rev-vdW-DF2 by a mean 0.08 eV (4% of their mean size) and at most 0.37 eV, in 9 cases, and the formation energies by a mean 0.05 eV (4% of their mean size) and at most 0.20 eV, in 9 cases.", "With three times the starts, on the same potential, 1 of 119 states and 1 of 15 tops were new or over 0.05 eV lower."], "sites": [{"site_under_the_outermost_atoms_Å": 1.0, "the_guest_lies": "beside or over the vacancy, rather than in it", "formation_energy_eV": {"rev-vdW-DF2": -0.29, "RPBE": 0.37, "BEEF-vdW": -0.07, "r²SCAN+rVV10": -0.02, "range": "0.66 eV, 352% of their mean size", "signs": "differ"}, "energy_over_that_at_4.0_Å_eV": {"rev-vdW-DF2": -2.95, "RPBE": -2.74, "BEEF-vdW": -2.8, "r²SCAN+rVV10": -3.26, "range": "0.52 eV, 18% of their mean size", "signs": "agree"}, "in_rev-vdW-DF2": {"move_off_the_site_Å": 1.8, "height_over_the_clean_face's_outermost_atoms_Å": 0.61, "nearest_neighbours_Å": {"Si": [2.82, 3.0, 3.03, 3.35, 3.44], "Pt": [2.83, 2.94]}, "bader_charge_e": 0.35, "largest_move_of_a_film_atom_Å": 0.61, "it_and_its_neighbours_Å": "Sb 0.00 0.00 0.61; Si 0.48 -2.59 -0.40; Pt 1.96 0.97 -1.19; Pt -2.37 0.82 -0.94; Si -0.24 1.51 -1.97; Si -2.57 -1.51 0.06; Si 1.03 3.13 -0.01; Si 1.90 -1.30 -1.95"}}, {"site_under_the_outermost_atoms_Å": 4.0, "the_guest_lies": "in the site", "formation_energy_eV": {"rev-vdW-DF2": 2.67, "RPBE": 3.11, "BEEF-vdW": 2.73, "r²SCAN+rVV10": 3.24, "range": "0.57 eV, 19% of their mean size", "signs": "agree"}, "in_rev-vdW-DF2": {"move_off_the_site_Å": 0.19, "height_over_the_clean_face's_outermost_atoms_Å": -3.87, "nearest_neighbours_Å": {"Si": [2.6, 2.61, 2.64, 2.8, 2.89, 2.98], "Pt": [2.84, 2.93, 3.03, 3.14]}, "bader_charge_e": 0.31, "largest_move_of_a_film_atom_Å": 0.35, "it_and_its_neighbours_Å": "Sb 0.00 0.00 -3.87; Si 0.66 0.61 -6.31; Si 2.32 -0.53 -2.81; Si -0.07 2.42 -2.80; Si 0.85 -2.34 -5.14; Pt -1.40 -2.46 -4.08; Si -2.54 -0.53 -5.13; Pt 2.19 1.95 -3.93; Si -1.02 -1.65 -1.60; Pt -2.43 1.79 -4.12; Pt -0.92 0.75 -0.96"}}], "doubts": ["Some of these results are doubtful; see the notes after them."], "notes_on_the_results": {"doubts": ["The state at 4.0 Å isn't the lowest that was found. A structure with one of the film's atoms moved by over 1.5 Å lies 0.88 eV lower, in rev-vdW-DF2 on the structures' mesh, and such structures weren't sought for themselves."]}, "run_times": ["a search with the learned potential PET-MAD, 3 runs (64 atoms): 43 to 73 s each on 16 vCPUs (AMD EPYC, Intel Xeon).", "rev-vdW-DF2 single point on a slab in our DFT code, 3 runs (64 atoms): 26 to 140 s each on 16 vCPUs (AMD EPYC, Intel Xeon).", "r²SCAN+rVV10 single point on a slab in our DFT code, 3 runs (64 atoms): 89 to 330 s each on 16 vCPUs (AMD EPYC, Intel Xeon)."]}